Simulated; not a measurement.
{"formula": "Rb2NaSbCl6", "space_group": "P2_1/c", "property": "electric field gradients and quadrupole couplings", "method": {"name": "r²SCAN+rVV10", "program": "dft", "known_error": "In our tests on 74 crystals, 83 quadrupole couplings of various elements lay typically 10% from the measured ones, and within 25% four times in five, though small ones can be far off."}, "notes": ["The gradients are for atoms at rest. Vzz is the tensor's principal value of largest size. A coupling is the size of eQVzz/h, for the isotope's tabulated quadrupole moment Q (Stone, IAEA, INDC(NDS)-0833, 2021). A site's number counts its element's sites in the structure's order.", "Spin–orbit coupling is left out, which can move the gradients at and beside Sb. In our tests it moved some heavy elements' by next to nothing, and Bi's in Bi₂Se₃ by over half.", "The remaining notes are on the crystal's structure and ground state.", "The gap of a halide in r²SCAN+rVV10 is typically 25 to 35% too narrow, by our tests.", "With spin–orbit coupling a gap in r²SCAN+rVV10 is usually too narrow, so it needn't be nearer the real one than the gap without."], "values": {"sites": {"Rb": {"Vzz_1e21_V_per_m2": 1.46, "asymmetry": 0.77, "isotope": "87Rb", "quadrupole_coupling_size_MHz": 4.71, "highest_NQR_line_MHz": 2.57}, "Na": {"Vzz_1e21_V_per_m2": -0.098, "asymmetry": 0.54, "isotope": "23Na", "quadrupole_coupling_size_MHz": 0.245, "highest_NQR_line_MHz": 0.129}, "Sb": {"Vzz_1e21_V_per_m2": -0.52, "asymmetry": 0.71, "isotope": "121Sb", "quadrupole_coupling_size_MHz": 6.76, "highest_NQR_line_MHz": 1.88}, "Cl1": {"Vzz_1e21_V_per_m2": 10.1, "asymmetry": 0.07, "Vzz_axis": "towards a neighbouring Sb", "isotope": "35Cl", "quadrupole_coupling_size_MHz": 20.0, "highest_NQR_line_MHz": 9.99}, "Cl2": {"Vzz_1e21_V_per_m2": 10.4, "asymmetry": 0.1, "Vzz_axis": "towards a neighbouring Sb", "isotope": "35Cl", "quadrupole_coupling_size_MHz": 20.5, "highest_NQR_line_MHz": 10.2}, "Cl3": {"Vzz_1e21_V_per_m2": 10.3, "asymmetry": 0.08, "Vzz_axis": "towards a neighbouring Sb", "isotope": "35Cl", "quadrupole_coupling_size_MHz": 20.3, "highest_NQR_line_MHz": 10.1}}}, "structure": {"cell": {"a": 7.288, "b": 7.558, "c": 12.796, "beta": 124.46}, "sites": [["Rb", "4e", 0.2321, 0.0612, 0.7501], ["Na", "2a", 0, 0, 0], ["Sb", "2d", 0.5, 0, 0.5], ["Cl", "4e", 0.1665, 0.1969, 0.4631], ["Cl", "4e", 0.2706, 0.7071, 0.4651], ["Cl", "4e", 0.3243, 0.0077, 0.2537]], "relaxed_in": "r²SCAN+rVV10", "starting_structure": "a calculated one from the Alexandria database"}, "ground_state": {"method": "r²SCAN+rVV10", "program": "dft", "energy_above_hull_meV_per_atom": 9, "magnetic_order": "none"}, "notes_on_the_results": {"notes": ["By Löwdin's projections, Cl1's p orbital along the axis of Vzz holds 1.72 electrons, and the two across it 1.94 each on average; Cl2's p orbital along the axis of Vzz holds 1.72 electrons, and the two across it 1.94 each on average; Cl3's p orbital along the axis of Vzz holds 1.72 electrons, and the two across it 1.94 each on average. These counts move charge from anions to cations, so they compare only between sites with like neighbours, and to about 0.03 electron. In our tests such counts followed large changes of a gradient, but not always those of about 10%."]}, "run_times": {"this_property": ["r²SCAN+rVV10 single point with electric field gradients (20 atoms, 72 k-points): 6 s on 16 vCPUs (AMD EPYC).", "r²SCAN+rVV10 single point (20 atoms, 72 k-points): 33 s on 16 vCPUs (Intel Xeon).", "Together these used 10 vCPU-minutes."]}}